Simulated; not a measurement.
{"formula": "SnTe", "space_group": "Fm-3m", "property": "surface energy and work function", "of": {"face": "(1 1 1)", "termination": "half a plane of Te, with Sn at 1.83 Å beneath it as cut"}, "method": {"name": "r²SCAN+rVV10 on a slab", "program": "dft", "known_error": "In our r²SCAN tests, work functions were 0.2 eV too low on average and up to 0.7 (37 faces of 16 crystals), and five elements' mean surface energies within 21% of measurement; compounds' are untested."}, "notes": ["The surface stress is rough: in our test on one face of a metal, it went from 0.8 to 1.9 N/m with the mesh and the thickness.", "The cut leaves half of one plane on each side, and a face that ends in a whole plane can have very different values.", "The cut breaks 17.3 Sn–Te (3.16 Å) bonds per nm², for the two new faces together.", "The slab is bare and stoichiometric. A learned potential (PET-OMat) chose its cut and starting positions, from which r²SCAN+rVV10 relaxed it. A reconstruction may have been missed, and no other thickness was tried.", "The values leave out spin–orbit coupling.", "The remaining notes are on the crystal's structure and ground state.", "The ground state's two gaps alone don't show whether spin–orbit coupling has inverted the bands."], "caution": "Some of these results are doubtful; see the notes after them.", "structure": {"cell": {"a": 6.33}, "sites": [["Sn", "4a", 0, 0, 0], ["Te", "4b", 0.5, 0.5, 0.5]], "relaxed_in": "r²SCAN+rVV10", "starting_structure": "a measured one from the Crystallography Open Database", "slab": {"atoms": 16, "thickness_A": 14.6, "surface_cell": {"a": 4.48, "b": 7.75, "gamma": 90.0}}}, "values": {"surface_energy_J_per_m2": 0.48, "work_function_eV": null, "tensile_surface_stress_averaged_over_directions_N_per_m": 0.6, "outer_atoms_move_out_from_slab_middle_A": {"Te": 0.16}}, "ground_state": {"method": "r²SCAN+rVV10", "program": "dft", "energy_above_hull_meV_per_atom": 0, "magnetic_order": "none"}, "notes_on_the_results": {"notes": ["The crystal has next to no gap, but the slab has one of 0.77 eV, and its Fermi level is taken at the middle of that. So its levels are unreliable, and aren't given as values.", "Another cut of this face gives 0.4 J/m².", "The remaining notes are on the crystal's structure and ground state.", "The ground state's bands, in r²SCAN+rVV10, touch or overlap only slightly, and that functional can close a real gap."]}, "run_times": {"this_property": ["The learned potential PET-OMat, first guess at the structure, which DFT may not use (2 atoms): 9 s on 4 vCPUs (AMD EPYC).", "The learned potential PET-OMat, screening and relaxations of candidate slabs, 3 runs (at most 128 atoms): from 16 s (1 face) to 47 s (8 faces) on 16 vCPUs (AMD EPYC), summing to 84 s.", "r²SCAN+rVV10 relaxation in a fixed cell, 5 runs (cell with vacuum): from 40 s (10 atoms, 81 k-points, 4 steps) to 6.7 min (28 atoms, 30 k-points, 5 steps) on 16 vCPUs, summing to 11 min.", "r²SCAN+rVV10 single point, 5 runs: from 26 s (2 atoms, 3,393 k-points) to 58 s (4 atoms, 1,827 k-points) on 4 vCPUs (AMD EPYC), summing to 3.6 min.", "r²SCAN+rVV10 single point, 4 runs (cell with vacuum): from 31 s (14 atoms, 117 k-points) to 73 s (28 atoms, 63 k-points) on 16 vCPUs, summing to 3.0 min.", "r²SCAN+rVV10 single point with band energies, 5 runs (cell with vacuum): from 24 s (10 atoms, 169 k-points, bands at 23 k-points) to 2.8 min (28 atoms, 63 k-points, bands at 16 k-points) on 16 vCPUs, summing to 5.3 min.", "Together these used 5.7 vCPU-hours.", "These runs were for 5 cuts of its faces together."]}}